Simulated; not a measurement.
{"formula": "Li3NpO4", "space_group": "I4/mmm", "property": "refractive index and optical absorption", "method": {"name": "r²SCAN by independent particles, moved to HSE06's gap, without excitons, local fields, phonons or spin–orbit coupling", "program": "dft", "known_error": "We have no test on magnets, and in our tests on 54 other crystals with direct gaps over 1.2 eV, it missed the refractive index measured below the gap by 3% on average."}, "notes": ["Spin–orbit coupling, which is left out, splits a partly filled f shell, and may change the gap and this spectrum markedly.", "The onsets share the error of HSE06's gap. We have no test on such magnets, and in our tests on four magnetic dioxides of actinides HSE06 missed the measured gap by 0.3 eV on average.", "The remaining notes are on the crystal's structure and ground state.", "A partly filled 5f shell has several states in r²SCAN, and a calculation can end in one that is up to 0.1 eV per atom above the lowest, with another gap and another ranking of the magnetic orders.", "The ground state's moments on neptunium are the spins alone, without the orbital moments that spin–orbit coupling brings. The real moments on neptunium, and their order, may be quite different, or they may vanish.", "r²SCAN puts the filled 5f levels of neptunium too high and the empty ones too low, so the real gap may be much wider than r²SCAN's, as it was by 1.5 to 2 eV in our tests of three dioxides.", "With spin–orbit coupling a gap in r²SCAN is usually too narrow, so it needn't be nearer the real one than the gap without.", "r²SCAN can choose the wrong magnetic order, or give one to a crystal that really has none."], "caution": "Some of these results are doubtful; see the notes after them.", "structure": {"cell": {"a": 4.48, "c": 8.278}, "sites": [["Li", "2a", 0, 0, 0], ["Li", "4d", 0, 0.5, 0.25], ["Np", "2b", 0, 0, 0.5], ["O", "4c", 0, 0.5, 0], ["O", "4e", 0, 0, 0.2619]], "relaxed_in": "r²SCAN", "starting_structure": "a guess, made by putting other elements into another crystal's structure, and relaxing or resizing it with learned potentials"}, "values": {"refractive_index_at_long_wavelengths": 1.95, "electronic_permittivity": 3.79, "refractive_index_at_589_nm": 1.98, "refractive_index_at_589_nm_by_polarisation": {"across c": 1.94, "along c": 2.07}, "birefringence_at_long_wavelengths": 0.126, "birefringence_at_589_nm": 0.126, "abbe_number": 34, "onset_of_direct_absorption_at_1_per_μm_eV": 3.6, "onset_above_band_gap_eV": 0.54, "onset_of_direct_absorption_at_10_per_μm_eV": 5.24, "direct_absorption_at_589_nm_per_μm": 0, "efficiency_of_an_ideal_solar_cell_0.5_μm_thick_by_direct_absorption_percent": 0.8}, "ground_state": {"method": "r²SCAN", "program": "dft", "energy_above_hull_meV_per_atom": 9, "magnetic_order": "antiferromagnetic"}, "notes_on_the_results": {"notes": ["Every transition is moved up by 2.19 eV, which makes the least direct gap 3.38 eV, as in HSE06. The band gap in HSE06 is 3.06 eV, and without phonons nothing is absorbed between the two.", "The transition across r²SCAN's least direct gap is forbidden or nearly so: its Kane energy 2|p|²/m is under 0.01 eV. No transition at that point up to 3.0 eV higher has a mean Kane energy of 1 eV.", "The polarisations' onsets lie close together: their spread, from where one reaches 1 per μm to where all do, is 0.07 eV.", "Up to 10 eV, the mean ε₂, smoothed by 0.1 eV, has peaks of 0.28 at 4.1 eV, 0.86 at 5.3 eV and 5.1 at 8.6 eV.", "Sunlight (AM1.5G) offers 1.5 mA/cm² above the band gap of 3.06 eV, of which a film 500 nm thick on a mirror, with no reflection at its front, absorbs 0.3 by direct transitions. With only the radiative loss of a perfect absorber with that gap, a film's efficiency would be 0.8%. With so indirect a gap a real film also absorbs with a phonon's help, as silicon does, and could be far more efficient. That is as uncertain as the absorption near the edge.", "The shift exceeds the gap that it corrects, so the strength of the absorption near the edge is uncertain. Where that absorption is strong, the index is uncertain too, even at long wavelengths. In a magnet one shift for all transitions is crude, and those within an ion's own shell, which colour many such crystals, are missing. Its magnetic order, with its orbitals, has less symmetry than the given structure, and so adds to any difference between polarisations. Domains, or warmth, would average that part out. With Np, spin–orbit coupling could lower the edge by anything from almost nothing to about 1.2 eV, and no value from this spectrum is corrected for that. If p, d or f levels of Np form a band edge, spin–orbit coupling mixes them, which can brighten a weak or forbidden transition, though not one that parity forbids. r²SCAN misplaces the f levels of Np, so the transitions from or to them are unreliable.", "The order of its spins splits polarisations that the given structure makes alike, so the spread of the onsets is unsure, and the birefringence may owe something to that order.", "The remaining notes are on the crystal's structure and ground state.", "In its magnetic order, a distortion strains the crystal by up to 0.7% and shifts atoms by up to 0.04 Å, which is averaged out in the structure that is given."]}, "run_times": {"this_property": ["HSE06 single point with band energies, 2 runs (16 atoms, 60 k-points, bands at 3 k-points, spin-polarised): 3.3 to 4.3 min each on 16 vCPUs (Intel Xeon).", "PBEsol+U single point, 3 runs (16 atoms, 25 k-points, spin-polarised): 6 to 23 s each on 4 vCPUs (Intel Xeon), summing to 44 s.", "PBEsol+U search for the lowest filling of the orbitals (16 atoms, 25 k-points, spin-polarised, light settings): 51 s on 4 vCPUs (Intel Xeon).", "r²SCAN single point with independent-particle optics, 2 runs (16 atoms, 240 k-points, spin-polarised): 25 s (1 k-point for the optics, 44 empty bands) and 3.7 min (65 empty bands, k·p interpolation between the k-points) on 16 vCPUs (Intel Xeon).", "Together these used 3.2 vCPU-hours."]}}